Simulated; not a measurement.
{"formula": "MgSO4·H2O", "space_group": "C2/c", "property": "point defect", "of": {"defect": "interstitial O"}, "method": {"name": "DD-RSH-CAM supercell at one k-point, with the atoms held where r²SCAN left them after a search in PBEsol, and corrected for its size", "program": "VASP 6.6.1, with our DFT code for the band gap and the permittivities, and pydefect 0.10.1 for the correction"}, "notes": ["Charges from +2 to −2 were calculated, in a supercell of 90 atoms whose images lie 10.3 Å apart. There, at one mean-value k-point, away from Γ, VASP relaxed 17 defect structures with PBEsol, and then, with r²SCAN, the best at each charge that the defect held. A relaxation stops, often at its first step in the second functional, once it is predicted to gain under 4 meV more in the first or 8 meV in the second, and that gain is counted. One that runs out of steps may have up to 50 meV left. The size correction (after Kumagai and Oba) uses a static permittivity of 4.5 to 7.8 by axis.", "Each charge's spin was chosen at a k-point that splits degenerate levels, and in PBEsol unless another came close there, so a higher one may be the true one. Only its likeliest places were calculated, so a lower one may have been missed. Only the nearest neighbours are listed, so longer bonds may be left out.", "The remaining notes are on the crystal's structure and ground state.", "The gap in r²SCAN is typically 20 to 30% too narrow, by our tests."], "caution": "Some of these results are doubtful; see the notes after them.", "structure": {"cell": {"a": 6.783, "b": 7.775, "c": 7.507, "beta": 116.09}, "sites": [["Mg", "4c", 0.25, 0.25, 0], ["H", "8f", 0.0875, 0.0439, 0.7057], ["S", "4e", 0, 0.4113, 0.25], ["O", "4e", 0, 0.8812, 0.25], ["O", "8f", 0.0259, 0.3037, 0.1013], ["O", "8f", 0.1972, 0.477, 0.8466]], "relaxed_in": "r²SCAN", "starting_structure": "a measured one from the Crystallography Open Database"}, "values": {"host_band_gap_eV": 10.79, "stable_charges": [2, 1, 0, -1, -2], "transition_levels": [{"charges": "+2/+1", "above_valence_band_eV": 2.91, "below_conduction_band_eV": 7.89}, {"charges": "+1/0", "above_valence_band_eV": 3.1, "below_conduction_band_eV": 7.7}, {"charges": "0/-1", "above_valence_band_eV": 5.74, "below_conduction_band_eV": 5.06}, {"charges": "-1/-2", "above_valence_band_eV": 6.88, "below_conduction_band_eV": 3.91}]}, "ground_state": {"method": "r²SCAN", "program": "our DFT code", "energy_above_hull_meV_per_atom": 0, "magnetic_order": "none"}, "notes_on_the_results": {"notes": ["VASP then ran DD-RSH-CAM on five of the defect's structures and on the perfect cell, with the atoms held. Those are the states that were stable in r²SCAN or might become so, and the hybrid hasn't tested any other charge. The valence-band top is the perfect cell's highest level, moved by r²SCAN's step from its k-point to the true top, and the gap of 10.8 eV is DD-RSH-CAM's by our DFT code. DD-RSH-CAM's share of exact exchange falls from 100% at short range to 42% at long range, which is the inverse of the crystal's electronic permittivity, and is half way between at 0.3 Å.", "As the Fermi level rises through the gap, the defect's charge goes from +2 to +1, then 0, then −1, then −2. (+2/+1) lies 2.91 eV above the valence-band top and 7.89 eV below the conduction-band bottom. (+1/0) lies 3.10 eV above the valence-band top and 7.70 eV below the conduction-band bottom. (0/−1) lies 5.74 eV above the valence-band top and 5.06 eV below the conduction-band bottom. (−1/−2) lies 6.88 eV above the valence-band top and 3.91 eV below the conduction-band bottom.", "Counting from the valence-band top, the study from r²SCAN's energies, in HSE06's gap of 7.7 eV, has (+2/+1) at 0.73 eV; (+1/0) at 1.22 eV; (0/−1) at 3.69 eV; (−1/−2) at 4.33 eV. That puts (+2/+1) 6.94 eV, (+1/0) 6.45 eV, (0/−1) 3.98 eV and (−1/−2) 3.35 eV below HSE06's conduction-band bottom.", "At a charge of −2, it has 1 H at 0.99 Å, and one H atom has moved 1.3 Å towards it. At a charge of −1, with one unpaired electron and 80% of the atoms' spin on one O, it has 1 H at 1.03 Å, and 2 O atoms have moved 0.7 to 0.8 Å away from it. At a charge of 0, it has 1 H at 0.99 Å, and one H atom has moved 0.8 Å away from it. At a charge of +1, with one unpaired electron and 98% of the atoms' spin on two O, it has 1 O at 1.34 Å and 2 H at 1.41 to 1.44 Å, and 2 H atoms have moved 0.9 Å away from it. At a charge of +2, with two unpaired electrons and 98% of the atoms' spin on two O, it has 1 O at 1.23 Å, and 2 H atoms have moved 1.8 to 1.9 Å away from it.", "At a charge of +2, DD-RSH-CAM leaves a force of 3.6 eV/Å, net of any in the perfect cell, on an atom, so that state might gain up to some tenths of an eV by relaxing.", "The charge +1 is stable by only 0.09 eV, which is within this method's error, so it may not be stable at all. In the study in r²SCAN, the last hole at a charge of +2 is bound hardly more deeply, if at all, than one that traps itself in the perfect crystal, which gains 0.91 eV with its self-interaction avoided. So it may belong or pass to the host, and that charge may not be stable. In our tests on nine oxides of Zn, Cd or main-group metals, DD-RSH-CAM's gap was always wider than the measured one, by 0.7 eV on average. So this gap may be too wide, and levels may lie nearer one edge or both than is given."], "on_the_method": {"known_error": "This sort of defect wasn't checked systematically, but donors' levels deeper than 0.1 eV were 0.4 eV from measured ones on average, and anion vacancies' 0.2 eV."}}, "run_times": {"this_property": ["Our DFT code, r²SCAN DFPT permittivity and Born charges with their ground state (18 atoms, 63 k-points, further k-points of its own for the field's response): 8 s on 16 vCPUs (AMD EPYC).", "Our DFT code, RPA@r²SCAN dielectric matrix at one q-point with its ground state (18 atoms, 3 k-points, 742 empty bands, 150 eV screening cutoff): 13 s on 16 vCPUs (Intel Xeon).", "Our DFT code, DD-RSH-CAM single point (18 atoms, 30 k-points): 22 s on 16 vCPUs (Intel Xeon).", "Our DFT code, r²SCAN single point (18 atoms, 63 k-points): 14 s on 4 vCPUs (Intel Xeon).", "Our DFT code, HSE06 single point (18 atoms, 30 k-points): 28 s on 16 vCPUs (Intel Xeon).", "Our DFT code, r²SCAN single point with band energies (18 atoms, 135 k-points, bands at 4 k-points): 21 s on 4 vCPUs (Intel Xeon).", "Our DFT code, r²SCAN DFPT Γ-point phonons, permittivity and Born charges with their ground state (18 atoms, 63 k-points, further k-points of its own for the field's response): 24 s on 16 vCPUs (AMD EPYC).", "pydefect, finite-size charge corrections, 20 runs: 1 to 4 s each on 4 vCPUs (AMD EPYC), summing to 45 s.", "Its runs, timed or not, include those on the perfect crystal, and the semilocal search for the defect's structures."]}}